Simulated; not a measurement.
{"formula": "Cs2CdGe3S8", "space_group": "P2_12_12_1", "property": "relaxed structure and ground state", "method": {"name": "vdW-DF3-opt2", "program": "VASP 6.6.1", "in_general": "The crystal is relaxed with density functional theory in VASP, a plane-wave PAW code, using vdW-DF3-opt2, a nonlocal van der Waals functional, with spin. DFT starts from a learned potential's guess (PET-MAD or PET-OMat) where that lies near the starting structure, and from the starting structure too where the guess goes far. A few collinear magnetic orders are tried wherever a moment survives, and the relaxation keeps the starting symmetry unless such an order lowers it. All this is at 0 K, for perfectly ordered crystals, without zero-point energy, spin–orbit coupling or a Hubbard U. VASP gives the energies, forces and stresses, and our own optimiser moves the atoms and the cell, with the stress corrected for the finite cutoff."}, "values": {"volume_Å3_per_atom": 27.57, "density_g_per_cm3": 3.67, "formation_energy_eV_per_atom": -0.74, "band_gap_eV": 2.07, "least_direct_gap_eV": 2.09, "magnetic_order": "none"}, "structure": {"cell": {"a": 7.41, "b": 12.156, "c": 17.142}, "sites": [["Cs", "4a", 0.233, 0.1879, 0.3475], ["Cs", "4a", 0.2464, 0.1253, 0.9479], ["Cd", "4a", 0.0245, 1.0013, 0.653], ["Ge", "4a", 0.023, 0.5281, 0.3455], ["Ge", "4a", 0.2354, 0.5522, 0.676], ["Ge", "4a", 0.2395, 0.5618, 0.0169], ["S", "4a", 0.0048, 0.1251, 0.7719], ["S", "4a", 0.001, 0.4142, 0.238], ["S", "4a", 0.0121, 0.1245, 0.5327], ["S", "4a", 0.0059, 0.4048, 0.4479], ["S", "4a", 0.217, 0.1339, 0.1503], ["S", "4a", 0.2184, 0.3714, 0.6394], ["S", "4a", 0.2315, 0.3808, 0.0521], ["S", "4a", 0.2377, 0.3679, 0.8415]], "relaxed_in": "vdW-DF3-opt2", "starting_structure": "a measured one from the Crystallography Open Database", "before_relaxation": {"space_group": "P2_12_12_1", "cell": {"a": 7.419, "b": 12.51, "c": 17.084}, "sites": [["Cs", "4a", 0.231, 0.1928, 0.3487], ["Cs", "4a", 0.2479, 0.1322, 0.9452], ["Cd", "4a", 0.0298, 0.9992, 0.6518], ["Ge", "4a", 0.029, 0.5297, 0.3461], ["Ge", "4a", 0.2315, 0.5481, 0.6774], ["Ge", "4a", 0.239, 0.5552, 0.0172], ["S", "4a", 0.0041, 0.1182, 0.7701], ["S", "4a", 0.009, 0.4218, 0.2393], ["S", "4a", 0.0097, 0.1158, 0.5307], ["S", "4a", 0.0124, 0.4124, 0.448], ["S", "4a", 0.2104, 0.1294, 0.15], ["S", "4a", 0.2138, 0.3768, 0.6371], ["S", "4a", 0.2323, 0.3833, 0.056], ["S", "4a", 0.2336, 0.3716, 0.8437]]}}, "measured": ["Measured at an unlisted temperature: a = 7.419 Å, b = 12.510 Å and c = 17.084 Å (Morris et al., Chemistry of Materials, 2013; COD 4001809). The relaxed volume is 2.6% smaller. In the measured cell, the relaxed fractional coordinates put every atom within 0.12 Å of its measured place."], "notes_on_the_results": {"notes": ["Relaxed Cs₂CdGe₃S₈: space group P2_12_12_1, 56 atoms in the primitive cell, 27.57 Å³ per atom, 3.67 g/cm³", "Neighbours: Cs1 has 10 S at 3.45 to 4.20 Å, 1 Cs at 4.18 Å and 5 Ge at 4.21 to 4.47 Å [1 more S at 4.46 Å]. Cs2 has 9 S at 3.47 to 3.82 Å. Cd has 4 S at 2.52 to 2.55 Å [CdS₄ tetrahedron, angles 100 to 116°]. Ge1, Ge2 and Ge3 have 4 S at 2.18 to 2.31 Å [GeS₄ tetrahedron, angles 95 to 117°]. S1 and S5 have 1 Ge at 2.18 to 2.20 Å, 1 Cd at 2.52 to 2.54 Å (Ge–S–Cd 98 to 103°) and 2 Cs at 3.45 to 3.66 Å. S2 and S7 have 2 Ge at 2.26 to 2.31 Å (84 to 102° apart) and 3 Cs at 3.59 to 4.03 Å. S3 has 1 Ge at 2.19 Å, 1 Cd at 2.55 Å (Ge–S–Cd 98°) and 3 Cs (1 at 3.65, 1 at 3.70 and 1 at 3.81 Å). S4 has 2 Ge at 2.26 and 2.31 Å (104° apart) and 3 Cs (1 at 3.57, 1 at 3.72 and 1 at 4.20 Å). S6 has 2 Ge at 2.27 and 2.29 Å (84° apart) and 2 Cs at 3.68 and 3.89 Å. S8 has 1 Ge at 2.18 Å, 1 Cd at 2.53 Å (Ge–S–Cd 105°) and 1 Cs at 3.47 Å. The shortest Ge–Ge distance is 3.06 Å and Cd–Ge 3.56 Å.", "Formation energy: −0.740 eV per atom, from bcc Cs (space group Im-3m), hcp Cd (space group P6_3/mmc), Ge (space group Fd-3m) and orthorhombic S₈ (space group Fddd).", "Magnetism: no moments survive from a start with parallel spins.", "Band gap (vdW-DF3-opt2): 2.07 eV, indirect, from a point near k = (0, 0.31, 0) to Γ. At their nearest, the two edges' k-points lie 0.16 Å⁻¹ apart. The least direct gap is 2.09 eV, at Γ. Here k is in the reciprocal axes of the conventional cell."]}, "run_times": {"this_calculation": ["The learned potential PET-MAD, first guess at the structure, which DFT may not use (56 atoms): 31 s on 4 vCPUs (Intel Xeon).", "VASP, vdW-DF3-opt2 single point, 2 runs (56 atoms): 8.7 min (4 k-points, spin-polarised, light settings) and 39 min (16 k-points) on 32 vCPUs.", "The learned potential PET-OMat, finite-difference Hessian to precondition DFT's relaxation, 2 runs (56 atoms): 21 to 28 s each on 4 vCPUs (AMD EPYC).", "VASP, vdW-DF3-opt2 relaxation, 2 runs (56 atoms, 4 k-points): 19 min (3 steps) and 50 min (8 steps) on 32 vCPUs.", "VASP, vdW-DF3-opt2 single point with band energies (56 atoms, 8 k-points, bands at 39 k-points): 77 min on 32 vCPUs (Intel Xeon).", "Together these used 104 vCPU-hours."]}}